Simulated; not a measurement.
{"formula": "AgCl", "space_group": "Fm-3m", "property": "relaxed structure and ground state", "method": {"name": "LDA", "program": "dft", "in_general": "The crystal is relaxed with density functional theory in a plane-wave PAW code, using LDA, the local density approximation, with spin. DFT starts from a learned potential's guess (PET-MAD or PET-OMat) where that lies near the starting structure, and from the starting structure too where the guess goes far. A few collinear magnetic orders are tried wherever a moment survives, and the relaxation keeps the starting symmetry unless such an order lowers it. All this is at 0 K, for perfectly ordered crystals, without zero-point energy, spin–orbit coupling, a Hubbard U or long-range dispersion forces.", "caveats": ["Its PAW files were made for PBE, and in tests two programs' LDA formation energies typically differed by 0.01 eV per atom, and by 0.02 in oxides."]}, "structure": {"cell": {"a": 5.354}, "sites": [["Ag", "4a", 0, 0, 0], ["Cl", "4b", 0.5, 0.5, 0.5]], "relaxed_in": "LDA", "starting_structure": "a measured one from the Crystallography Open Database", "before_relaxation": {"space_group": "Fm-3m", "cell": {"a": 5.546}, "sites": [["Ag", "4a", 0, 0, 0], ["Cl", "4b", 0.5, 0.5, 0.5]]}}, "values": {"volume_Å3_per_atom": 19.19, "density_g_per_cm3": 6.2, "formation_energy_eV_per_atom": -0.507, "band_gap_eV": 0.63, "least_direct_gap_eV": 3.13, "magnetic_order": "none"}, "measured": ["Measured at an unlisted temperature: a = 5.546 Å (Hull and Keen, Physical Review B, 1999; COD 9011666). The relaxed volume is 10.0% smaller."], "notes_on_the_results": {"notes": ["Relaxed AgCl: space group Fm-3m, 2 atoms in the primitive cell, 19.19 Å³ per atom, 6.20 g/cm³", "Neighbours: Ag has 6 Cl at 2.68 Å [AgCl₆ octahedron]. Cl has 6 Ag at 2.68 Å. The shortest Ag–Ag distance is 3.79 Å.", "Formation energy: −0.507 eV per atom, from fcc Ag (space group Fm-3m) and Cl₂ molecules.", "Magnetism: no moments. No lower state came from starting with parallel or opposed spins.", "Band gap (LDA): 0.63 eV, indirect, from L to Γ. The least direct gap is 3.13 eV, at a point near k = (0.11, 0.11, 0). Here k is in the reciprocal axes of the conventional cell."]}, "run_times": {"this_calculation": ["LDA single point, 6 runs: from 1 s (2 atoms, 8×8×8 k-mesh, light settings) to 4 s (2 atoms, 14×14×14 k-mesh) on 4 vCPUs, summing to 12 s.", "LDA relaxation (2 atoms, 432 k-points, 5 steps): 7 s on 4 vCPUs (Intel Xeon).", "LDA single point with band energies, 3 runs (2 atoms, 8×8×8 k-mesh): from 1 s (bands at 11 k-points) to 3 s (bands at 12 k-points) on 4 vCPUs (Intel Xeon), summing to 7 s.", "Together these used 1.7 vCPU-minutes."]}}